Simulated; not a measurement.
{"film": "amorphous In–Ga–Zn oxide (In:Ga:Zn = 5:1:6)", "defect": "an oxygen vacancy", "method": "Plane-wave PAW DFT in VASP 6.6.1, with the potentials In_d, Ga_d_GW, Zn, O and H, at 450 eV, in a periodic amorphous cell of about 72 metal atoms, made self-consistent at the one k-point (¼, ¼, ¼). Each run begins with a rough one in PBEsol, which in a charged cell gives a BRMIX warning, as it starts from neutral atoms. Every run is a single point at a structure that r²SCAN relaxed in our DFT code, in a cell that a learned potential had quenched. A defect's structure is a minimum from a search about one site. It needn't be the lowest there, nor its charge the stable one. The cell has one defect for about 100 O, and a uniform background cancels any charge. Its O are matched to the perfect film's by the least movement, which also names any vacant site, and a distance from the defect is from the nearest of that site and its H. r²SCAN and LAK are meta-GGAs, and HSE06 is a screened hybrid. A shift is a core electron's binding energy, as XPS sees it, less its element's mean in the perfect cell. An initial-state shift has no hole, and is that of the depth of r²SCAN's 1s level, for the metals too. A shift with the hole comes from the cost in total energy of taking an electron from one atom's O 1s, In 3d, Ga 2p or Zn 2p shell and out of the cell, while the valence electrons relax, without spin, and the atoms and the other core electrons are held. That cost less the 1s level's depth is set against its mean over eight O, or two atoms of that metal, drawn at random from the perfect cell, and the difference is added to the initial-state shift. A defect's cell is aligned with the perfect one on the levels of the half of the atoms that lie furthest from the defect. The atoms described are any hydroxyl's O, the nearest metal to any H on metal and, where electrons are trapped, the nearby metal or pair of metals whose spheres gain most s electrons in r²SCAN. Beside an H, those must also match the metals that hold the electrons in our DFT code. If that leaves no O or no metal, the most changed one is added, which is that within 4 Å whose 1s level the defect moves most, up or down. In, Ga and Zn count as bonded to O within 2.65, 2.35 and 2.5 Å, and to H within 2.45, 2.2 and 2.25, and H to O within 1.3.", "film's_making": "The film is modelled by 7 cubic, periodic and stoichiometric cells of 162 atoms, with no surface and no hydrogen of their own. A learned potential cooled each from a melt, at 10 K/ps from 1,900 to 700 K, at no pressure. 1 more of this film's cells was dropped for beginning to crystallise. r²SCAN relaxed the cells to zero pressure, though a cube keeps a shear stress of about 1 GPa, and aged them: it put a vacancy (neutral, and +2) or a proton at each O, or a hydride beside each metal atom, relaxed, undid that and relaxed again, and kept any form that was over 0.04 eV lower with no O–O or metal–metal bond. A wider search can still find lower ones. A sputtered or ALD film isn't made so, and its structure may differ.", "known_errors": "An initial-state shift can have the wrong sign beside a defect: in our first 450 or so defects, r²SCAN's hole added 0.4 to 1.0 eV at a hydroxyl, and took 0.3 to 1.0 eV from a metal with trapped electrons, 0.2 ± 0.1 from a hydride's metal and 0.1 ± 0.2 from an O beside a vacancy. Beside a charged defect that was alone, with no free carriers, the shifts would be roughly 0.2 eV higher for each positive charge and lower for each negative one, which can be 100% of them, and that isn't added. The few drawn atoms leave the zero of the shifts with a hole unsure by about 0.04 eV, or 8% of a shift of 0.5 eV. In five defects' cells, a cutoff of 600 eV or four k-points moved r²SCAN's shifts by at most 0.01 eV, or 2% of their mean size. Between gases, such shifts were within about 5% of those of PySCF with all electrons, though each metal had only two or three gases. No larger cell was tried, and no second code has repeated a film.", "lab_check": "Against hydroxyls' measured O 1s shifts in eight crystalline hydroxides and oxyhydroxides, r²SCAN's were 14% (0.16 eV) off on average, mostly too small, which passes our bar of 25%. LAK's and HSE06's were 12% off. In amorphous InGaZnO₄, ZnGa₂O₄ and ZnAl₂O₄, seven separations of O 1s from a metal's line, less the same in that metal's own oxide, were 92% (0.23 eV) off in r²SCAN, which misses that bar, though the sources themselves scatter by 0.1 to 0.3 eV. The shifts of metal–metal bonds in GaSe and InSe had the right sign and were 33% too small, but are too few for a test. No shift at a vacancy or a hydride was checked.", "series": "XPS shifts: oxygen vacancies in amorphous In–Ga–Zn oxide (In:Ga:Zn = 5:1:6)", "cell": {"name": "cell 6, site 120", "atoms_with_no_defect": "In30 Ga6 Zn36 O90", "side_Å": 12.75, "film's_density_g/cm³": 6.14}, "charge": "0", "metals_about_the_vacant_site_in_the_perfect_film": "In2Zn2", "atoms_within_4_Å_of_the_defect_or_described_below,_by_their_numbers_in_this_cell,_xyz_in_Å": "the vacant site: 0.00 0.00 0.00; In 4: -0.12 0.65 -1.54; Zn 37: 0.30 -0.15 1.65; In 10: 1.95 -1.31 -0.44; O 96: -1.51 -0.94 1.91; Zn 42: -2.53 0.33 0.85; O 86: 0.42 -2.74 -0.26; O 90: 1.91 -1.25 1.74; Zn 67: -1.06 -2.66 1.07; O 147: 1.36 2.29 -1.54; O 87: -1.86 1.99 -1.52; O 100: 2.13 -0.40 -2.31; O 77: 0.46 1.25 2.94; O 110: -1.74 -1.55 -2.34; Zn 55: -0.70 2.64 2.34; O 152: -2.46 2.04 1.68; O 108: -3.72 -0.31 -0.46; O 72: -0.23 1.21 -3.66; Zn 70: -3.08 -2.11 -1.03; O 85: -0.62 3.80 0.75; O 73: 3.94 0.06 -0.32; In 23: 3.25 1.49 -1.76", "about_this_form": ["In r²SCAN this form's highest filled level lies 0.3 to 0.7 eV under the conduction edge. "], "atoms": [{"line": "O 1s of atom 96", "is": "the most changed O within 4 Å", "neighbours_(and_how_many_O_each_metal_has)": "Zn at 1.94 Å (3 O), Zn at 1.97 Å (4 O), Zn at 1.99 Å (3 O), Zn at 2.03 Å (4 O)", "from_the_defect_Å": 2.61, "in_the_perfect_film": "Zn at 1.94 Å (4 O), Zn at 1.96 Å (4 O), Zn at 1.99 Å (4 O), Zn at 2.00 Å (4 O)", "moved_from_there_Å": 0.16, "initial-state_shift_in_r²SCAN_eV": 0.52, "of_which_the_change_from_the_perfect_film_eV": 0.49, "shift_with_the_hole_eV": {"r²SCAN": 0.39, "LAK": 0.34, "HSE06": 0.36}}, {"line": "In 3d of atom 4", "is": "a metal with a share of the trapped electrons", "neighbours": "O at 2.20, 2.20, 2.21 and 2.60 Å; nearest metal In at 3.06 Å", "from_the_defect_Å": 1.67, "in_the_perfect_film": "O at 2.05, 2.07, 2.24, 2.25, 2.34 and 2.40 Å; nearest metal In at 3.18 Å", "moved_from_there_Å": 0.48, "s_electrons_gained_in_r²SCAN": 0.16, "initial-state_shift_in_r²SCAN_eV": 0.32, "of_which_the_change_from_the_perfect_film_eV": 0.42, "shift_with_the_hole_eV": {"r²SCAN": -0.39, "LAK": -0.38, "HSE06": -0.44}}], "other_atoms_within_4_Å": {"columns": "the atom (and its neighbours), its distance from the defect in Å, its initial-state shift in r²SCAN, and the change in that from the perfect film, in eV", "rows": ["Zn 37 (3 O, was 4 O) 1.68 0.69 0.75", "In 10 (5 O, was 6 O) 2.39 0.17 0.17", "Zn 42 (3 O, was 4 O) 2.69 0.57 0.55", "O 86 (In2Zn2, was In2Zn) 2.79 -0.18 0.19", "O 90 (InZn3) 2.86 0.05 0.12", "Zn 67 (4 O) 3.05 0.12 0.13", "O 147 (In3) 3.08 -0.28 -0.01", "O 87 (In4) 3.12 -0.14 0.07", "O 100 (In4) 3.17 -0.07 -0.23", "O 77 (Zn4) 3.23 0.15 0.20", "O 110 (InZn2, was In2Zn2) 3.30 -0.38 -0.40", "Zn 55 (4 O) 3.59 -0.35 0.13", "O 152 (In2Zn2) 3.61 0.04 0.21", "O 108 (InZn3) 3.76 0.31 0.13", "O 72 (In2Ga) 3.86 0.05 -0.04", "Zn 70 (4 O) 3.88 0.08 -0.14", "O 85 (InGaZn) 3.92 -0.24 0.05", "O 73 (In2Ga2) 3.95 0.76 -0.17", "In 23 (5 O) 3.99 -0.07 -0.18"]}, "initial-state_shifts_in_r²SCAN_of_the_cell's_89_O": {"mean_change_from_the_perfect_film_of_the_13_within_4_Å_eV": 0.05, "greatest_eV": {"here": 0.78, "at_the_same_sites_in_the_perfect_film": 0.93}, "number_over_+0.8_eV": {"here": 0, "at_the_same_sites_in_the_perfect_film": 1}}, "mean_seconds_for_one_hole_on_16_vCPUs,_with_the_last_two_starting_from_r²SCAN's_orbitals": {"the start in PBEsol": 287, "r²SCAN": 443, "LAK": 613, "HSE06": 3286}, "run_times": ["r²SCAN ground state, with core levels and field gradients, in VASP, 2 runs (161 to 162 atoms): 484 to 634 s each on 16 vCPUs (Intel Xeon).", "single points with a core hole in r²SCAN, then LAK, then HSE06, in VASP, 2 runs (161 atoms): 4,486 to 4,776 s each on 16 vCPUs (AMD EPYC).", "LAK ground state, with core levels and field gradients, in VASP (161 atoms): 662 s on 16 vCPUs (AMD EPYC).", "HSE06 ground state, with core levels and field gradients, in VASP (161 atoms): 2,735 s on 16 vCPUs (Intel Xeon)."]}